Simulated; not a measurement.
{"property": "formation energy and charge levels of a defect in a 2D semiconductor or insulator", "host": "monolayer MoSe₂ (2H)", "formula": "MoSe2", "defect": "an adatom of Rh", "symbol": "Rh_ad", "series": ["Adatoms on monolayer MoSe₂, with what is put in changing", "Monolayers with Rh as an adatom, with the host changing"], "method": "Plane-wave PAW DFT in our DFT code, on a free-standing monolayer that repeats only in its plane, with no symmetry and no vibrations. r²SCAN+rVV10 made 90 rough relaxations in a cell of 48 sites at one k-point, from different sites, remade bonds, random moves and net spins, and from the lowest neutral shapes among 120 relaxations in a learned potential. The search had no starts from the learned potential PET-MAD. In 3,051 other cases its starts gave a neutral form over 0.1 eV (4% of a typical gap) below the other first starts' in 1.0%, and such a form of another defect in 2.4%. That test covered only neutral states. r²SCAN+rVV10 relaxed the lowest few at each charge in the main cell of 108 sites at Γ, and HSE06, which has no dispersion here, relaxed the lowest few of those, and each charge's shape at the next. r²SCAN+rVV10 also tried HSE06's lowest. rev-vdW-DF2 relaxed only r²SCAN+rVV10's lowest, or failing that HSE06's. Each of these three functionals has its own lattice, which is held. Forces were brought under 0.025 eV/Å. The charges from −2 to +2 were tried. The screened hybrid is a single point on HSE06's structure. It is r²SCAN with a share of exact exchange that follows the sheet's calculated screening, from 6% at short range to 100% at long range. Spin–orbit coupling is only in the values that name it, which are single points with any moment along the normal. Each listed charge's lowest state in the main cell was tested by our DFT code's search for lower electronic states. A charged cell is corrected to a lone defect by our own form of the dielectric-slab correction (after Komsa and others, Phys. Rev. X 4, 031044), with r²SCAN+rVV10's static polarisabilities and the far atoms' potentials. VASP 6.6.1 repeated r²SCAN+rVV10's structures as single points.", "lab_check_and_known_error": "This kind missed its lab check for levels, sites and ionisation energies, and passed it for the type of doping. The levels were measured by tunnelling in Mo and W dichalcogenides on substrates, while these sheets are free, and are themselves uncertain by 0.1 to 0.35 eV. With spin–orbit shifts added, HSE06's one-electron levels missed 21 measured depths by 0.30 eV on average (14% of the gap, against a mark of 10%), mostly by being shallower, and ordered 87% of clearly different pairs rightly. Its charge transition levels missed 12 by 0.29 eV (15%), the screened hybrid's by 0.27 (14%), and both ordered only 55% rightly. HSE06 had the measured type of doping in 24 of 26 cases, and the site, shape or spin in 10 of 14, some of them measured on thicker crystals, and two hosts' ionisation energies missed by 3% on average. Before doubtful measurements were set aside those were 25 of 29, 10 of 15 and, for three hosts, 6%. No formation energy was checked against a measurement. In r²SCAN+rVV10, and mostly in Mo and W dichalcogenides, a cell about twice as large moved formation energies and levels by 0.02 eV on average (under 1% of the mean energy or gap), though a shallow carrier's can move by 0.2. In that functional VASP repeated 49 formation energies to 0.02 eV on average (0.7% of their mean size), and 99 levels to under 0.01 eV (0.3% of the gap). In 59 cases from across this kind, a search with three times the starts found an HSE06 state that was over 0.1 eV lower (4% of a typical gap) at 10 of 195 charges, by up to 0.85 eV, though at none in a Mo or W dichalcogenide.", "definitions": "A defect counts as named while its guests stay near their sites and no other atom leaves its own by most of a bond. Other defects of the same atoms, such as swaps, weren't searched in full. Charge transition levels are thermodynamic, between the lowest shapes and spins found at each charge, and include the weakly screened energy of charging a sheet in vacuum. Of the band gaps, only the screened hybrid's and G₀W₀'s have that energy too, so a level just beyond another method's edge (a negative depth) can be inside a free sheet's gap. The screened hybrid's depths can be a few tenths of an eV too large, as its gap is mostly wider than G₀W₀'s and lacks spin–orbit coupling. A substrate or a dielectric would narrow the gap, and make donors and acceptors shallower. A carrier spreads over the cell if its mean weight on the outer half of the atoms is over 60% of that on all. A charge that is only such a carrier isn't counted, and a method that doesn't hold a charge has no value for its levels. A defect that is positive at mid-gap acts as a donor, and one that is negative as an acceptor, while a neutral one may still be a deep trap. There two charges are given where a level lies within 0.1 eV, and a neutral defect's spread carrier counts as given up. The screening length is 2π times the in-plane polarisability. One-electron levels are Kohn–Sham eigenvalues above that method's valence band, aligned by the far atoms with no charge correction. They're among the ten bands on either side of the last filled one, less those that spread over the cell. Without spin or spin–orbit coupling each holds two electrons. HSE06's solid reservoirs have r²SCAN+rVV10's cells, which are scaled to its own minimum unless they hold layers, chains or molecules. In a limit that is rich in one of the host's elements, the monolayer sets the other's, and no further compound is considered. A method in which the monolayer is unstable against its elements has no such limits. Heights count from the bent sheet, and nearest atoms are in Å from the defect's middle, with z along the normal. Moments are Hirshfeld's. A small v is a vacancy.", "notes": ["HSE06 suits metals poorly, so its formation energies that rest on metallic Rh are less sure, though the levels don't rest on that. In HSE06, r²SCAN+rVV10 and rev-vdW-DF2 that metal has a cohesion of about 4.4, 5.8 and 6.1 eV an atom.", "At the charge +2, HSE06 didn't hold a further hole at the defect.", "At the charge -2, r²SCAN+rVV10 didn't hold a further electron at the defect."], "host_values": {"lattice_constants_Å": {"HSE06": [3.281], "r²SCAN+rVV10": [3.304], "rev-vdW-DF2": [3.304]}, "bonds_in_HSE06_Å": {"Mo–Se": [2.51]}, "band_gap_eV": {"HSE06": 1.98, "screened hybrid": 2.44, "r²SCAN+rVV10": 1.57, "rev-vdW-DF2": 1.49, "r²SCAN+rVV10 with spin–orbit coupling": 1.46, "G₀W₀ from r²SCAN, on HSE06's structure": 2.18}, "valence_band_from_the_vacuum_eV": {"HSE06": -5.72, "screened hybrid": -5.99, "r²SCAN+rVV10": -5.58, "rev-vdW-DF2": -5.53, "r²SCAN+rVV10 with spin–orbit coupling": -5.48}, "static_screening_length_in_r²SCAN+rVV10_Å": 49.5, "carriers_trapped_by_the_perfect_sheet": {"about": "In the same cells and methods, the sheet with no defect was searched for a pair of holes or of electrons that traps itself, from joined atoms and broken bonds, and in HSE06 for a single carrier, from a few distortions. A positive depth means that they are lower trapped than in the band, and a negative one that the state is metastable. No barrier to trapping was calculated, and none of this was checked against a measurement.", "states": [{"carriers": "an electron", "structure_in_HSE06": "No bond is made or broken. The largest moment is 0.53 μB, on Mo.", "transition": "(0/-1)", "below_the_conduction_band_eV": {"HSE06": -0.29, "screened hybrid": -0.07}}]}, "formation_energy_eV_per_formula_unit": {"HSE06": -2.31, "r²SCAN+rVV10": -2.05, "rev-vdW-DF2": -1.85}}, "formation_energy_when_neutral_eV": {"from fcc Rh": {"HSE06": 2.48, "r²SCAN+rVV10": 3.09, "rev-vdW-DF2": 3.1, "r²SCAN+rVV10 in VASP": 3.1}}, "energy_released_as_the_free_neutral_atom_joins_the_sheet_eV": {"HSE06": 1.87, "r²SCAN+rVV10": 2.7, "rev-vdW-DF2": 3.01}, "charge_with_the_Fermi_level_at_mid_gap": {"HSE06": "0", "screened hybrid": "0", "r²SCAN+rVV10": "0", "rev-vdW-DF2": "0"}, "charges_stable_within_the_gap": {"HSE06": [1, 0, -1], "screened hybrid": [1, 0, -1]}, "charge_transition_levels": [{"transition": "(+1/0)", "from_the_vacuum_eV": {"HSE06": -5.2, "screened hybrid": -5.34, "r²SCAN+rVV10": -5.42, "rev-vdW-DF2": -5.57, "r²SCAN+rVV10 with spin–orbit coupling": -5.41, "r²SCAN+rVV10 in VASP": -5.42}, "above_the_valence_band_eV": {"HSE06": 0.52, "screened hybrid": 0.64, "r²SCAN+rVV10": 0.16, "rev-vdW-DF2": -0.04, "r²SCAN+rVV10 with spin–orbit coupling": 0.07}, "below_the_conduction_band_eV": {"HSE06": 1.45, "screened hybrid": 1.79, "r²SCAN+rVV10": 1.41, "rev-vdW-DF2": 1.53, "r²SCAN+rVV10 with spin–orbit coupling": 1.4}}, {"transition": "(0/-1)", "from_the_vacuum_eV": {"HSE06": -4.29, "screened hybrid": -4.44, "r²SCAN+rVV10": -4.54, "rev-vdW-DF2": -4.67, "r²SCAN+rVV10 with spin–orbit coupling": -4.53, "r²SCAN+rVV10 in VASP": -4.54}, "above_the_valence_band_eV": {"HSE06": 1.43, "screened hybrid": 1.54, "r²SCAN+rVV10": 1.04, "rev-vdW-DF2": 0.86, "r²SCAN+rVV10 with spin–orbit coupling": 0.95}, "below_the_conduction_band_eV": {"HSE06": 0.55, "screened hybrid": 0.89, "r²SCAN+rVV10": 0.53, "rev-vdW-DF2": 0.63, "r²SCAN+rVV10 with spin–orbit coupling": 0.51}}], "agreement_of_the_methods": "HSE06, r²SCAN+rVV10 and rev-vdW-DF2 agree on the sign of the formation energy from the elements, and span 0.62 eV, or 20% of the largest. HSE06, screened hybrid, r²SCAN+rVV10 and rev-vdW-DF2 agree on its charge at mid-gap. From the vacuum, the 4 functionals' (+1/0) levels span 0.37 eV, or 19% of HSE06's gap. From the vacuum, the 4 functionals' (0/-1) levels span 0.38 eV, or 19% of HSE06's gap.", "states": [{"charge": 1, "method": "HSE06", "net_spin_μB": 2, "structure": "One Rh lies 1.59 Å beyond the sheet's outer plane of atoms, in line with a site of Mo along the normal, with 3 Se at 2.51 Å and 1 Mo at 3.24 Å.", "largest_moments_μB": ["Rh 1.57", "Mo 0.11"], "Bader_charges_e": ["Rh +0.39"], "one_electron_levels_in_the_gap_eV": {"HSE06": ["1.78: up, empty, 53% on Mo, 28% on Se, 19% on Rh", "1.40 (×2): down, empty, 52% on Rh, 27% on Mo, 20% on Se", "1.90: down, empty, 74% on Mo, 21% on Se, 5% on Rh"], "r²SCAN+rVV10 with spin–orbit coupling": ["0.45 (×2): empty", "1.32: empty"]}, "charge_correction_eV": 0.82, "nearest_atoms": ["Rh 0.00 0.00 3.26", "Se 0.00 1.94 1.68", "Se 1.68 -0.97 1.68", "Se -1.68 -0.97 1.68", "Mo 0.00 0.00 0.02"]}, {"charge": 0, "method": "HSE06", "net_spin_μB": 1, "structure": "One Rh lies 1.26 Å beyond the sheet's outer plane of atoms, in line with a site of Mo along the normal, with 3 Se at 2.37 (×2) and 2.39 Å and 1 Mo at 2.83 Å.", "largest_moments_μB": ["Rh 0.78", "Mo 0.15"], "Bader_charges_e": ["Rh +0.06"], "one_electron_levels_in_the_gap_eV": {"HSE06": ["0.05: up, filled, 39% on Mo, 32% on Se, 29% on Rh", "0.12: up, filled, 41% on Mo, 33% on Rh, 26% on Se", "0.20: down, filled, 35% on Mo, 33% on Rh, 32% on Se", "0.38: down, filled, 44% on Rh, 32% on Mo, 24% on Se", "1.55: down, empty, 40% on Rh, 37% on Mo, 23% on Se"], "r²SCAN+rVV10 with spin–orbit coupling": ["0.04: filled", "0.09: filled", "0.17: filled", "0.35: filled", "0.68: empty"]}, "nearest_atoms": ["Rh 0.00 0.00 2.98", "Se 1.80 -0.95 1.78", "Se -1.80 -0.95 1.78", "Se 0.00 2.07 1.79", "Mo 0.00 0.04 0.16"]}, {"charge": -1, "method": "HSE06", "net_spin_μB": 0, "structure": "One Rh lies 1.16 Å beyond the sheet's outer plane of atoms, in line with a site of Mo along the normal, with 3 Se at 2.31 Å and 1 Mo at 2.74 Å.", "Bader_charges_e": ["Rh -0.15"], "one_electron_levels_in_the_gap_eV": {"HSE06": ["0.46: filled, 35% on Mo, 33% on Rh, 33% on Se", "0.62 (×2): filled, 42% on Rh, 34% on Mo, 24% on Se"], "r²SCAN+rVV10 with spin–orbit coupling": ["0.09 (×2): filled", "0.39 (×2): filled", "0.55 (×4): filled"]}, "charge_correction_eV": 0.72, "nearest_atoms": ["Rh 0.00 0.00 2.88", "Se 0.00 2.04 1.79", "Se 1.77 -1.02 1.79", "Se -1.77 -1.02 1.79", "Mo 0.00 0.00 0.14"]}], "lowest_neutral_shapes_of_the_search": [{"method": "r²SCAN+rVV10, roughly, in the small cell", "above_the_lowest_eV": 0.0, "net_spin_μB": 1, "structure": "One Rh lies 1.21 Å beyond the sheet's outer plane of atoms, in line with a site of Mo along the normal, with 3 Se at 2.35 Å and 1 Mo at 2.80 Å."}, {"method": "r²SCAN+rVV10, roughly, in the small cell", "above_the_lowest_eV": 0.71, "net_spin_μB": 1, "structure": "One Rh lies 1.60 Å beyond the sheet's outer plane of atoms, in a hollow, with 3 Se at 2.44 and 2.46 (×2) Å."}, {"method": "r²SCAN+rVV10, roughly, in the small cell", "above_the_lowest_eV": 0.83, "net_spin_μB": 1, "structure": "One Rh lies 0.88 Å beyond the sheet's outer plane of atoms, in a hollow, with 3 Se at 2.30 Å and 3 Mo at 3.09 and 3.12 (×2) Å."}, {"method": "r²SCAN+rVV10, roughly, in the small cell", "above_the_lowest_eV": 1.2, "net_spin_μB": 1, "structure": "One Rh lies 2.23 Å beyond the sheet's outer plane of atoms, in line with a site of Se along the normal, with 1 Se at 2.26 Å."}], "run_times": ["r²SCAN+rVV10 single point in our DFT code (48 atoms): 16 s on 4 vCPUs (AMD EPYC).", "r²SCAN+rVV10 rough relaxations of the search, up to eight in turn, in our DFT code, 15 runs (49 atoms): 107 to 6,850 s each on 4 vCPUs (AMD EPYC 9755).", "relaxations with a learned potential, and not DFT (49 atoms): 2 s on one shared H100.", "r²SCAN+rVV10 single point in our DFT code, 5 runs (108 to 109 atoms): 37 to 319 s each on 16 vCPUs (AMD EPYC, AMD EPYC 9755, Intel Xeon 6975P-C).", "r²SCAN+rVV10 relaxation in our DFT code, 7 runs (109 atoms): 130 to 1,007 s each on 16 vCPUs (AMD EPYC 9755, Intel Xeon 6975P-C).", "HSE06 single point in our DFT code (108 atoms): 18 s on one H200.", "HSE06 relaxation in our DFT code, 6 runs (109 atoms): 14 to 33 s each on one H100.", "HSE06 search for a lower electronic state in our DFT code, 3 runs (109 atoms): 41 to 75 s each on one H100.", "r²SCAN+rVV10 search for a lower electronic state in our DFT code, 3 runs (109 atoms): 545 to 917 s each on 16 vCPUs (AMD EPYC 9755).", "screened hybrid single point in our DFT code (108 atoms): 23 s on one H200.", "screened hybrid single point with a search for a lower electronic state in our DFT code, 3 runs (109 atoms): 43 to 146 s each on one H100.", "rev-vdW-DF2 single point in our DFT code (108 atoms): 30 s on 16 vCPUs (AMD EPYC).", "rev-vdW-DF2 relaxation with a search for a lower electronic state in our DFT code, 3 runs (109 atoms): 121 to 413 s each on 16 vCPUs (AMD EPYC 9755).", "r²SCAN+rVV10 spin–orbit single point in our DFT code (108 atoms): 14 s on one H200.", "r²SCAN+rVV10 spin–orbit single point with a search for a lower electronic state in our DFT code, 3 runs (109 atoms): 21 to 48 s each on one H100."]}